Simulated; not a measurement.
{"formula": "Cu3Sn", "space_group": "Cmcm", "property": "Bader charges", "method": {"name": "r²SCAN, with Bader's analysis of the density", "program": "our DFT code", "known_error": "In our tests on over 100 crystals, our DFT code's and VASP's mean charges of an element differed by 0.01 e in the median, and by about 0.3 e at most, in perchlorates, where our DFT code's match a calculation with all the electrons."}, "notes": ["A Bader charge is not an oxidation state: in a salt it's usually smaller, and in an alloy it also counts how the atoms share the space.", "Our own script averages the atoms' charges, and gives any maximum of the density on a bond between two like atoms of a non-metal or metalloid to those atoms.", "Electrons between the atoms, as in an electride, count as an atom's unless the density has a maximum there.", "The values leave out spin–orbit coupling.", "The remaining notes are on the crystal's structure and ground state.", "r²SCAN puts grey tin, the reference for Sn, about 0.1 eV per atom too far below white tin, the metal (against the real difference in Mehl et al., arXiv:2010.07168). So a metal's formation energy can be about 0.1 eV too high for each Sn atom, as our fit to measured intermetallics also finds, with a wide scatter. That changes its energy above the hull only where elemental Sn is a competing phase."], "values": {"mean_charges_e": {"Cu": -0.07, "Sn": 0.22}, "mean_basin_volumes_Å3": {"Cu": 12.6, "Sn": 18.2}}, "structure": {"cell": {"a": 5.465, "b": 38.391, "c": 4.28}, "sites": [["Cu", "4c", 0, 0.0376, 0.25], ["Cu", "4c", 0, 0.1617, 0.25], ["Cu", "4c", 0, 0.2872, 0.25], ["Cu", "4c", 0, 0.4131, 0.25], ["Cu", "8g", 0.2373, 0.9805, 0.25], ["Cu", "8g", 0.2441, 0.6055, 0.25], ["Cu", "8g", 0.2463, 0.7307, 0.25], ["Cu", "8g", 0.2484, 0.8557, 0.25], ["Sn", "4c", 0, 0.5426, 0.25], ["Sn", "4c", 0, 0.6681, 0.25], ["Sn", "4c", 0, 0.793, 0.25], ["Sn", "4c", 0, 0.9171, 0.25]], "relaxed_in": "r²SCAN", "starting_structure": "a measured one from the Crystallography Open Database"}, "ground_state": {"method": "r²SCAN", "program": "our DFT code", "energy_above_hull_meV_per_atom": 30, "magnetic_order": "none"}, "run_times": {"this_property": ["Our DFT code, r²SCAN single point with Bader charges (32 atoms, 196 k-points): 74 s on 16 vCPUs (AMD EPYC)."]}}